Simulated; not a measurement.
{"film": "amorphous In₂O₃", "defect": "one added H", "series": "Added H atoms in amorphous In₂O₃, from site to site", "method": "Plane-wave PAW DFT in our DFT code, at the one k-point (¼, ¼, ¼) and at the film's own fixed lattice. r²SCAN found the structures, with the middle of a smooth cutoff at 330 eV in the searches and then at 540 eV. HSE06, DD-PBE0 and HISS are single points at those structures, at 510 eV. DD-PBE0 has 1/ε∞ = 0.243 of exact exchange, by the film's calculated ε∞, and HISS is a double range-separated hybrid. An even number of electrons was relaxed without spin, and then tested for a lower magnetic state in r²SCAN, but in the hybrids only at saddles with a narrow gap. \"HSE06, relaxed\" is no single point, but has each structure converged again in HSE06. At each charge DFT relaxed starting structures about the site, and for a full shell that stayed there a learned potential proposed more. The lowest form at the site was taken, which needn't be the lowest in the cell. Where hops were searched, it then settled, step by step, into any lower minimum that it reaches with its electrons kept, either over less than 0.2 eV or, if that minimum is no hop away, by a way no higher than its lowest hop. Values are for the settled form unless they say otherwise. H was searched throughout one sphere, of radius 3.5 Å about an O, so its forms lie at different places. At +1 it's a hydroxyl. At −1 it was searched as H⁻ on metal, and separately as a hydroxyl beside two electrons that metals trap within 4.2 Å of the H, and a level takes the lower of those in each method unless it says otherwise. That second search mostly began by drawing two metals together as the O between them made way. It had no learned potential, hops or settling, so how fast its form arises is unknown, and charge 0 wasn't started from it. A formation energy has the Fermi level at the conduction edge, counts O from ½O₂ and H from ½H₂ at rest, and has Kumagai and Oba's correction for a charge's images. A level (q/q′) is the Fermi level at which those charges tie. Levels are counted from the same method's conduction edge in the perfect cell, with its atoms at rest, so a negative one is in the gap and a positive one in the band. That edge is at Γ, from a 2×2×2 mesh. Electrons that spread over more than a quarter of the atoms are the band's, and give no value. Atoms' shares and charges, lengths and harmonic wavenumbers are r²SCAN's. A free energy adds the ideal gas and three modes for each atom that comes or goes, and no other change in the film's vibrations or edges. To see whether the glass itself had relaxed, each full shell's form was undone, with any missing O put back in the best of up to 25 holes. A form one hop away wasn't, and may include such a gain. It's the end of one of the lowest few hops, and others may end lower. In, Ga and Zn count as bonded to O within 2.65, 2.35 and 2.5 Å, and to H within 2.45, 2.2 and 2.25. A bond to O is broken or made if it passes that by 0.15 Å on both sides. Coordinates are in Å from the O, the vacant site, the H or the middle of two H.", "film's_making": "The film is modelled by 7 cubic, periodic and stoichiometric cells of 180 atoms, with no surface and no hydrogen of their own. A learned potential cooled each from a melt, at 30 K/ps from 1,900 to 700 K, at no pressure. Most compositions were cooled more slowly, but those like this one then tend to crystallise. 5 more of this film's cells were dropped for beginning to crystallise. r²SCAN relaxed the cells to zero pressure, though a cube keeps a shear stress of about 1 GPa, and aged them: it put a vacancy (neutral, and +2) or a proton at each O, or a hydride beside each metal atom, relaxed, undid that and relaxed again, and kept any form that was over 0.04 eV lower with no O–O or metal–metal bond. A wider search can still find lower ones. A sputtered or ALD film isn't made so, and its structure may differ.", "known_errors": "At 34 sites r²SCAN's search was repeated with twice the effort and another seed. Of their 60 forms, 49 kept their energy within 0.05 eV. Seven came out lower, by up to 0.4 eV (about 30% of r²SCAN's gap), and four higher, by up to 0.75. Forms in five compositions were relaxed again in cells eight times as large, in r²SCAN at the lower cutoff and with no new search. Some bare vacancies then gave their electrons to the band, and fell by 0.4 to 1.5 eV (30% of r²SCAN's gap or more), so the small cell can hold forms that a film wouldn't. They were all three neutral ones whose filled level lay within 0.3 eV of the conduction edge, three of 13 from there to 0.7, and seven of nine at +1 within 0.6, but none of 13 deeper forms. With electrons kept at the defect, 39 levels moved by 0.05 eV (root mean square; 4% of that gap), and 81 formation energies by 0.06, but 20 others, in which more than five atoms move over 0.5 Å, by 0.18 (15%). At the same structures, 16 r²SCAN levels differed in VASP by 0.04 eV, and 40 formation energies by 0.07 (root mean squares; 3 and 5% of the gap). From each method's conduction edge, 29 levels lay on average 0.57 eV higher in r²SCAN than in the RPA with G₀W₀'s edge, and 0.40 higher in HSE06 (19 and 14% of G₀W₀'s gap). DD-PBE0's and HISS's differed from the RPA's by 2 and 5% of it (root mean squares), though their gaps are 17% wider. Those tests were made before the hydroxyl was searched at −1. With about twice the starts its energy stayed within 0.05 eV at 17 of 24 sites, fell at six, by up to 0.3 eV (about 25% of r²SCAN's gap), and rose at one, by 0.4. A site then also starts from the whole cell's other minima, which lowered about one in eight, by a median of 0.3 eV and up to 1.2. Others may be missed by as much. In cells eight times as large, 20 forms with two electrons trapped beside one H were relaxed again too. Five of the nine whose filled level lay over r²SCAN's conduction edge or within 0.3 eV of it gave them to the band, but none of 11 deeper ones. With their electrons kept, their levels moved by 0.05 eV (root mean square; 3% of r²SCAN's gap). With the hydroxyl, 13 r²SCAN levels differed in VASP by 0.02 eV (2% of the gap), and 11 lay on average 0.57 eV over the RPA's, HSE06's 0.36 over, DD-PBE0's 0.04 under and HISS's 0.06 over (19, 12, 1 and 2% of G₀W₀'s gap). The correction for images puts its whole charge at the H, which by a model of two point charges lowers its level by about 0.02 eV.", "lab_check": "We found no measured thermodynamic level or formation energy of this defect in an amorphous film, so those and their trends with composition are unchecked. r²SCAN and HSE06 make H a shallow donor in crystalline ZnO, In₂O₃ and β-Ga₂O₃, as H or muonium is observed to be, while DD-PBE0 and HISS put its (+1/−1) level 0.3 eV under β-Ga₂O₃'s conduction edge. In dense amorphous InGaZnO₄ each method makes the lowest H⁺ stabler than the lowest H⁻ up to the conduction edge, in all eight cells, and in HSE06 no neutral atom was stable at any of 58 sites, as measured carriers and muons imply. A hydroxyl beside two trapped electrons, which was searched after that check, is stabler than the cell's lowest H⁺ at the edge in one of them in DD-PBE0 and HISS, and in none in r²SCAN or HSE06. With no bar set, H⁻'s filled level there (at the 50 or so sites where it stood out from the valence band) was on average 27% shallower in HSE06 than a measured state that grows with H but may be OH's, and 3 to 6% deeper in HISS and DD-PBE0. Five of hydrogen's harmonic wavenumbers in crystalline ZnO and In₂O₃ were 5.3% from measured ones in r²SCAN (root mean square, with the stretches' anharmonicity taken out), which just misses our bar of 5%. HSE06's gap of amorphous InGaZnO₄ is 21% under measured ones, and DD-PBE0's and HISS's are 8 to 9% over.", "cell": {"atoms": "In72 O108", "side_Å": 13.45, "film's_density_g/cm³": 6.77}, "site": "cell 6, site 176, an O that was chosen at random, apart from its cell's others", "cell's_gap_eV": {"r²SCAN": 0.92, "HSE06": 1.88, "DD-PBE0": 2.5, "HISS": 2.83, "HSE06, relaxed": 1.95}, "calculated_static_permittivity_in_the_correction": 15.9, "charges": [{"charge": "+1", "starting_structures": "62, of which 16 went to another place or bonding", "hydrogen_is": "a hydroxyl", "hydrogen": [{"nearest_O_Å": 0.973, "next_O_Å": 2.02, "between_those_O_Å": 2.81, "nearest_O's_metals": "In at 2.10 Å (6 O), In at 2.27 Å (6 O), In at 2.48 Å (7 O)", "Bader_charge_e": 0.57}], "from_the_chosen_site_Å": 1.27, "film's_change": {"furthest_move": "O by 0.33 Å"}, "atoms_within_3.5_Å_xyz": "H 0.00 0.00 0.00; O -0.39 -0.76 -0.47; O 0.63 1.86 -0.49; O 1.25 -0.74 1.79; In -1.12 -1.72 1.26; In -0.79 1.21 -1.92; In 2.24 0.91 0.64; In 1.31 -1.64 -1.68; O -2.33 1.59 -0.16; O -1.30 -0.01 2.59; O 2.81 -0.42 -0.95; O 0.23 -0.40 -3.08; O 1.30 1.98 2.26; In 0.08 3.36 0.96", "H's_wavenumbers_cm⁻¹": [3582, 954, 725], "formation_energy_eV": {"r²SCAN": -0.92, "HSE06": -0.9, "DD-PBE0": -0.62, "HISS": -0.63}, "of_which_the_images'_correction_in_r²SCAN_eV": 0.1, "to_add_for_a_free_energy_eV": {"for its H, against 0.05 bar of H₂": {"100 °C": 0.44, "250 °C": 0.57}}}, {"charge": "0", "searched_without": "any start from the hydroxyl beside trapped electrons, which with one electron may be a form too, and the lowest", "starting_structures": "1, of which 1 gave electrons to the conduction band", "no_form": "r²SCAN found none here, and the hybrids weren't tried."}, {"charge": "−1", "searched_as": "H⁻ on metal", "starting_structures": "30, of which 3 went to another place or bonding and 27 gave electrons to the conduction band", "no_form": "r²SCAN found none here, and the hybrids weren't tried."}, {"charge": "−1", "searched_as": "a hydroxyl beside two trapped electrons", "starting_structures": "90, of which 72 gave electrons to the conduction band, 6 went to another place or bonding and 2 trapped their charge elsewhere in the film", "hydrogen_is": "a hydroxyl", "hydrogen": [{"nearest_O_Å": 0.978, "next_O_Å": 1.97, "between_those_O_Å": 2.93, "nearest_O's_metals": "In at 2.15 Å (6 O), In at 2.20 Å (6 O), In at 2.29 Å (6 O)", "Bader_charge_e": 0.6}], "trapped_electrons": {"of_the_highest_filled_level": "In with 4 O has 15% (and gains 0.53 e), In with 4 O has 15% (and gains 0.44 e)", "closest_of_those_metals": "In–In at 2.92 Å, against 4.14 in the perfect film"}, "from_the_chosen_site_Å": 2.72, "film's_change": {"furthest_move": "In by 1.07 Å", "move_over_0.5_Å": "1 In and 1 O", "bonds_broken": "1 In–O", "bonds_made": "1 In–O"}, "atoms_within_3.5_Å_xyz": "H 0.00 0.00 0.00; O -0.30 -0.91 0.20; O 0.22 1.83 -0.70; In 1.64 0.56 -1.91; In 1.28 -2.34 0.50; In -1.84 -0.95 1.78; In -1.13 2.18 1.20; O 2.52 -0.91 -0.57; O -0.60 0.66 2.71; In -1.31 -2.08 -1.49; O 0.13 -0.73 -2.80; O -2.71 0.89 0.55; O 2.30 1.38 1.43; O -2.62 -2.11 0.20; O 1.78 -1.61 2.48; O 0.63 -3.03 -1.57", "H's_wavenumbers_cm⁻¹": [3446, 1022, 694], "trapped_electrons'_Kohn–Sham_level_eV": {"r²SCAN": 0.24, "HSE06": -0.12, "DD-PBE0": -0.69, "HISS": -0.46, "HSE06, relaxed": -0.41}, "formation_energy_eV": {"r²SCAN": 1.03, "HSE06": 0.89, "DD-PBE0": 0.62, "HISS": 0.69, "HSE06, relaxed": 0.84}, "of_which_the_images'_correction_in_r²SCAN_eV": 0.04, "to_add_for_a_free_energy_eV": {"for its H, against 0.05 bar of H₂": {"100 °C": 0.44}}, "relaxed_at_+1,_in_r²SCAN_at_the_lower_cutoff": {"over_the_form_given_at_+1_eV": 0.5, "film's_furthest_atom_from_its_first_place_Å": 0.31}}], "level_(+1/−1)_from_the_conduction_edge_eV": {"r²SCAN": 0.97, "HSE06": 0.89, "DD-PBE0": 0.62, "HISS": 0.66}, "stable_charge_at_the_conduction_edge,_before_any_hop": {"r²SCAN": "+1", "HSE06": "+1", "DD-PBE0": "+1", "HISS": "+1"}, "those_methods_agree_on_it": true, "notes": ["At charge +1, relaxing in HSE06 led to another structure, with a move of 0.8 Å, so that has no value.", "In the second form at −1, in r²SCAN and HSE06, the highest filled level lies over the conduction edge or within 0.3 eV of it, so in a larger cell the band may take its electrons."], "note_on_the_runs": "A run of rough relaxations has up to four, with the time of all and the steps of the longest.", "run_times": ["rough r²SCAN relaxations of a search, in our DFT code, 27 runs (180 to 181 atoms): 38 to 899 s each on 8 vCPUs (AMD EPYC, Intel Xeon).", "relaxations with a learned potential, and not DFT (181 atoms): 8 s on one shared H100.", "r²SCAN relaxation and single point, in our DFT code, 2 runs (181 atoms): 297 to 362 s each on 8 vCPUs (AMD EPYC, Intel Xeon).", "single points in HSE06, DD-PBE0, HISS, with the search for lower states, in our DFT code, 2 runs (180 to 181 atoms): 41 to 45 s each on one H200.", "HSE06 relaxation and single point, in our DFT code, 2 runs (180 to 181 atoms): 21 to 33 s each on one H200.", "r²SCAN force constants by finite differences, in our DFT code, 2 runs (181 atoms): 598 to 620 s each on 8 vCPUs (AMD EPYC, Intel Xeon).", "the molecule H₂ in each method, in our DFT code (2 atoms): 69 s on one H200.", "rough r²SCAN relaxations of a search, in our DFT code, 25 runs (180 to 181 atoms): 164 to 3,867 s each on 4 vCPUs (AMD EPYC, Intel Xeon).", "single points in HSE06, DD-PBE0, HISS, with the search for lower states, in our DFT code (181 atoms): 57 s on one H100.", "HSE06 relaxation and single point, in our DFT code (181 atoms): 26 s on one H100.", "r²SCAN relaxation and single point, in our DFT code (180 atoms): 14 s on one H200.", "single points in r²SCAN, HSE06, DD-PBE0, HISS, with the search for lower states, in our DFT code (180 atoms): 143 s on one H200.", "single points in HSE06, with the search for lower states, in our DFT code (180 atoms): 47 s on one H200."]}